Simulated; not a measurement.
{"formula": "CaLa3O4Se3", "space_group": "Amm2", "property": "surface energy and work function", "of": {"face": "(1 0 0)", "terminations": ["LaO, with Se at 0.67 Å beneath it as cut", "LaOSe, with LaO at 1.99 Å beneath it as cut"]}, "method": {"name": "r²SCAN on a slab", "program": "dft", "known_error": "In our r²SCAN tests, work functions were 0.2 eV too low on average and up to 0.7 (37 faces of 16 crystals), and five elements' mean surface energies within 21% of measurement; compounds' are untested."}, "notes": ["The surface stress is rough: in our test on one face of a metal, it went from 0.8 to 1.9 N/m with the mesh and the thickness.", "The cut breaks 7.1 La–O (2.32 to 2.38 Å), 7.1 La–Se (3.48 Å) and 3.5 Se–Se (2.72 Å) bonds per nm², for the two new faces together.", "The slab's two sides differ, so its energy and stress are their means, and any pair of numbers is in the order of the terminations.", "The slab is bare and stoichiometric. A learned potential (PET-OMat) chose its cut and starting positions, from which r²SCAN relaxed it, with its middle held. A reconstruction may have been missed, and no other thickness was tried."], "caution": "Some of these results are doubtful; see the notes after them.", "structure": {"cell": {"a": 8.11, "b": 4.169, "c": 13.592}, "sites": [["Ca", "2a", 0, 0, 0], ["La", "2b", 0.5, 0, 0.0174], ["La", "4c", 0.2519, 0, 0.3432], ["O", "2a", 0, 0, 0.414], ["O", "2b", 0.5, 0, 0.4361], ["O", "4c", 0.2569, 0, 0.927], ["Se", "2b", 0.5, 0, 0.7017], ["Se", "4c", 0.1721, 0, 0.6599]], "relaxed_in": "r²SCAN", "starting_structure": "a calculated one, made by putting other elements into a structure from the Materials Project or the Crystallography Open Database and relaxing it with the learned potential PET-OMat", "slab": {"atoms": 22, "thickness_A": 16.2, "surface_cell": {"a": 4.17, "b": 7.11, "gamma": 72.9}}}, "values": {"mean_surface_energy_J_per_m2": 0.67, "work_function_eV": null, "mean_tensile_surface_stress_averaged_over_directions_N_per_m": 0.8, "outer_atoms_move_out_from_slab_middle_A": [{"O": 0.08, "La": -0.02}, {"La": -0.19, "O": -0.02, "Se": 0.02}]}, "ground_state": {"method": "r²SCAN", "program": "dft", "energy_above_hull_meV_per_atom": 43, "magnetic_order": "none"}, "notes_on_the_results": {"notes": ["The crystal has next to no gap, but the slab has one of 0.37 eV, and its Fermi level is taken at the middle of that. So its levels are unreliable, and aren't given as values.", "Another cut of this face gives 0.67 J/m², as the mean of its two sides.", "Another cut of this face gives 0.68 J/m²."]}, "run_times": {"this_property": ["The learned potential PET-OMat, first guess at the structure, which DFT may not use (11 atoms): 15 s on 4 vCPUs (AMD EPYC).", "The learned potential PET-OMat, screening and relaxations of candidate slabs, 3 runs (at most 112 atoms): from 56 s (1 face) to 3.9 min (13 faces) on 16 vCPUs, summing to 6.0 min.", "r²SCAN relaxation in a fixed cell, 5 runs (cell with vacuum): from 40 s (22 atoms, 81 k-points, 6 steps) to 3.3 min (66 atoms, 15 k-points, 7 steps) on 16 vCPUs, summing to 7.8 min.", "r²SCAN single point, 2 runs: 2.9 min (11 atoms, 924 k-points) and 3.5 min (44 atoms, 42 k-points, cell with vacuum) on 4 vCPUs.", "r²SCAN single point, 7 runs: from 34 s (11 atoms, 832 k-points) to 3.6 min (66 atoms, 28 k-points, cell with vacuum) on 16 vCPUs, summing to 12 min.", "r²SCAN single point with band energies, 3 runs (cell with vacuum): from 58 s to 2.3 min (both of those: 22 atoms, 104 k-points, bands at 32 k-points) on 16 vCPUs, summing to 5.0 min.", "Together these used 8.6 vCPU-hours.", "These runs were for 5 cuts of its faces together."]}}